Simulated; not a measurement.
{"material": "Ni(001) on S-ended Ti₂SC(0001) (211 MAX structure)", "family": "metal films on conducting carbides and nitrides", "design": {"metal": "Ni(001)", "substrate": "Ti2SC(0001):S"}, "interface": "Ni(001) on S-ended Ti₂SC(0001) (211 MAX structure)", "metal_structure": "fcc", "model": "A clean film on a clean face, at 0 K. It is strained to a common cell with at least six of its atoms to a layer, and never to a smaller one or a multiple of that, even where the two lattices match, so it usually meets the face at many different sites. The work of adhesion is the work to part them, or twice the metal's surface energy if that is less. The contact angle follows from it by the Young–Dupré equation.", "method": "r²SCAN+rVV10 with PAW at 450 eV, in the DFT code. The learned potential PET-MAD searched for the face's reconstruction and the film's placing, and DFT relaxed the lowest that it found, with the ceramic's lower half held and the film's outer layers rigid. There is no dipole correction. Each material's crystal and surface energy, and an insulator's band edges, were calculated once beforehand, and aren't among this design's timed runs.", "check_against_measurements": {"summary": "The work of adhesion was compared with published wetting, mostly read at second hand (Samsonov 1980, Xiao 1996, Nicholas 1998, Frage 2002, and others). Nearly all is of liquid drops, whose works were divided by 0.78, the median ratio of the liquids' measured tensions to the calculated surface energies. Only six pairs on these crystals were scored, too few for a verdict. Changes between Ag, Cu, Co and Ni on TiN were 0.89 J/m² off, against 1.68 for predicting none. The one change of substrate was 2.7 J/m² off, against a single doubtful angle for Co on ZrN, so the least change is supported only for a change of metal. On TiN and TiC, Ag, Cu, Co and Sn came out 0.5 to 1.2 J/m² too high. Pairs that reacted in the laboratory or were disputed were left out, though some are allowed here, such as Co on TiC. The angle was not scored, and the height is unchecked. Those six are all on the rock salt structure. Two that were found later, Cu on Mo₂C and Ag on Ti₂SnC, were missed by 0.1 and 0.2 J/m². The second was calculated to wet fully, so its value is just twice silver's surface energy. The other structures are unchecked, as are films of Sb, Bi and compounds.", "properties": {"work of adhesion": {"bar": "missed, with an error in a change of 1.30 J/m² where at most 0.45 was allowed, on 4 independent changes where 8 were needed", "least_change_taken_as_resolved": "1.5 J/m²"}}}, "warnings": ["This face's ending names its highest atoms, or an ionic crystal's highest cation, which needn't make up its whole outer plane.", "The pair was screened for reactions by a potential with no spin, which can miss this metal's."], "caution": "Some of these results are doubtful; see the notes after them.", "work_of_adhesion_J_per_m2": 2.72, "work_to_part_J_per_m2": 2.72, "work_to_part_before_sides_relax_J_per_m2": 3.06, "work_to_part_by_PET_MAD_J_per_m2": 2.24, "given_back_as_sides_relax_J_per_m2": {"film": 0.11, "ceramic": 0.22}, "contact_angle_degrees": 94, "metal_surface_energy_J_per_m2": 2.91, "ceramic_surface_energy_mean_of_both_faces_J_per_m2": 2.76, "first_layer_above_highest_ceramic_atom_angstrom": 1.65, "first_layer_to_nearest_ceramic_atom": {"Ni–S": {"least_angstrom": 2.1, "mean_angstrom": 2.24, "film_atoms": 15, "film_atoms_near_the_least": 15, "near_means_within_angstrom": 0.35}, "Ni–Ti": {"least_angstrom": 3.28, "mean_angstrom": 3.68, "film_atoms": 15, "film_atoms_near_the_least": 5, "near_means_within_angstrom": 0.35}, "Ni–C": {"least_angstrom": 4.6, "mean_angstrom": 4.8, "film_atoms": 15, "film_atoms_near_the_least": 13, "near_means_within_angstrom": 0.35}}, "in_the_top_angstrom_of_a_cell_of_the_bare_face": "1 S", "area_angstrom2": 88.4, "film_principal_strains": [0.0098, -0.0283], "angle_as_laid_between_film_shortest_in_plane_bond_and_face_shortest_repeat_degrees": 4.3, "k_mesh": [5, 2, 1], "crystals": ["Ti₂SC is indexed in P63/mmc, with a = 3.195 Å, c = 11.201 Å, as DFT relaxed it. It started from the Crystallography Open Database's entry 9008971, which PET-MAD relaxed first."], "structure_relaxed_by_PET_MAD": {"cell_angstrom": [[4.793, -2.767, 0.0], [7.989, 13.837, 0.0], [0.0, 0.0, 27.553]], "elements": ["S", "S", "S", "S", "S", "S", "S", "S", "S", "S", "Ti", "Ti", "Ti", "Ti", "Ti", "Ti", "Ti", "Ti", "Ti", "Ti", "C", "C", "C", "C", "C", "C", "C", "C", "C", "C", "Ti", "Ti", "Ti", "Ti", "Ti", "Ti", "Ti", "Ti", "Ti", "Ti", "S", "S", "S", "S", "S", "S", "S", "S", "S", "S", "Ti", "Ti", "Ti", "Ti", "Ti", "Ti", "Ti", "Ti", "Ti", "Ti", "C", "C", "C", "C", "C", "C", "C", "C", "C", "C", "Ti", "Ti", "Ti", "Ti", "Ti", "Ti", "Ti", "Ti", "Ti", "Ti", "Ni", "Ni", "Ni", "Ni", "Ni", "Ni", "Ni", "Ni", "Ni", "Ni", "Ni", "Ni", "Ni", "Ni", "Ni", "Ni", "Ni", "Ni", "Ni", "Ni", "Ni", "Ni", "Ni", "Ni", "Ni", "Ni", "Ni", "Ni", "Ni", "Ni", "Ni", "Ni", "Ni", "Ni", "Ni", "Ni", "Ni", "Ni", "Ni", "Ni", "Ni", "Ni", "Ni", "Ni", "Ni", "Ni", "Ni", "Ni", "Ni", "Ni", "Ni", "Ni", "Ni", "Ni", "Ni", "Ni", "Ni", "Ni", "Ni", "Ni"], "positions_angstrom": [[9.595, 7.341, 14.944], [7.989, 10.219, 14.982], [7.999, 4.61, 15.179], [6.434, 7.34, 14.976], [6.389, 1.821, 14.934], [4.767, 4.579, 15.007], [4.794, -0.91, 14.938], [3.176, 1.847, 14.978], [11.154, 10.201, 14.914], [9.58, 12.917, 14.839], [8.001, 6.46, 13.372], [6.406, 9.225, 13.38], [6.387, 3.687, 13.406], [4.802, 6.448, 13.412], [4.784, 0.92, 13.366], [3.195, 3.688, 13.374], [11.19, 11.998, 13.324], [1.596, 0.927, 13.344], [9.584, 9.231, 13.372], [7.979, 12.003, 13.328], [11.175, 8.294, 12.167], [9.582, 11.065, 12.147], [9.595, 5.52, 12.201], [7.993, 8.289, 12.183], [7.991, 2.776, 12.203], [6.389, 5.529, 12.212], [6.391, 0.01, 12.161], [4.806, 2.778, 12.184], [12.785, 11.076, 12.133], [3.196, 0.011, 12.143], [9.588, 7.37, 11.072], [7.986, 10.136, 11.064], [7.99, 4.607, 11.096], [6.388, 7.373, 11.082], [6.397, 1.858, 11.076], [4.796, 4.621, 11.088], [4.797, -0.912, 11.052], [3.203, 1.858, 11.065], [11.178, 10.144, 11.051], [1.598, -0.919, 11.044], [7.989, 6.457, 9.363], [6.391, 9.224, 9.363], [6.391, 3.69, 9.363], [4.793, 6.457, 9.363], [4.793, 0.922, 9.363], [3.196, 3.69, 9.363], [3.196, -1.845, 9.363], [1.598, 0.922, 9.363], [9.586, 9.224, 9.363], [7.989, 11.992, 9.363], [9.586, 7.38, 7.686], [7.989, 10.147, 7.686], [7.989, 4.612, 7.686], [6.391, 7.38, 7.686], [6.391, 1.845, 7.686], [4.793, 4.612, 7.686], [4.793, -0.922, 7.686], [3.196, 1.845, 7.686], [11.184, 10.147, 7.686], [1.598, -0.922, 7.686], [11.184, 8.302, 6.503], [9.586, 11.07, 6.503], [9.586, 5.535, 6.503], [7.989, 8.302, 6.503], [7.989, 2.768, 6.503], [6.391, 5.535, 6.503], [6.391, 0.0, 6.503], [4.793, 2.768, 6.503], [4.793, -2.767, 6.503], [3.195, 0.0, 6.503], [7.988, 6.458, 5.5], [6.39, 9.225, 5.5], [6.39, 3.69, 5.5], [4.793, 6.458, 5.5], [4.793, 0.923, 5.5], [3.195, 3.69, 5.5], [3.195, -1.844, 5.5], [1.597, 0.923, 5.5], [9.586, 9.225, 5.5], [7.988, 11.992, 5.5], [4.082, 1.252, 16.854], [1.61, 1.462, 16.616], [3.948, -1.145, 16.887], [4.129, 3.645, 16.863], [6.51, 1.082, 16.918], [6.778, 5.922, 16.754], [4.313, 6.063, 16.677], [6.573, 3.492, 16.529], [6.866, 8.306, 16.87], [9.213, 5.741, 16.752], [9.445, 10.448, 16.719], [6.982, 10.673, 16.875], [9.32, 8.105, 16.914], [9.512, 12.875, 16.908], [11.883, 10.297, 16.904], [5.247, -0.021, 18.583], [2.791, 0.175, 18.58], [0.371, 0.363, 18.575], [5.369, 2.409, 18.566], [2.888, 2.555, 18.571], [7.904, 4.58, 18.5], [5.476, 4.784, 18.519], [3.019, 4.995, 18.561], [8.014, 6.973, 18.596], [5.553, 7.157, 18.546], [10.588, 9.196, 18.597], [8.148, 9.384, 18.584], [5.678, 9.551, 18.59], [10.678, 11.587, 18.586], [8.25, 11.775, 18.598], [4.081, 1.269, 20.32], [1.631, 1.453, 20.32], [3.974, -1.13, 20.32], [4.187, 3.667, 20.32], [6.531, 1.084, 20.32], [6.744, 5.881, 20.32], [4.294, 6.065, 20.32], [6.637, 3.482, 20.32], [6.85, 8.279, 20.32], [9.194, 5.696, 20.32], [9.406, 10.493, 20.32], [6.957, 10.678, 20.32], [9.3, 8.095, 20.32], [9.513, 12.891, 20.32], [11.856, 10.308, 20.32], [5.252, -0.023, 22.053], [2.803, 0.162, 22.053], [0.353, 0.346, 22.053], [5.359, 2.376, 22.053], [2.909, 2.56, 22.053], [7.915, 4.589, 22.053], [5.466, 4.774, 22.053], [3.016, 4.958, 22.053], [8.022, 6.988, 22.053], [5.572, 7.172, 22.053], [10.578, 9.202, 22.053], [8.128, 9.386, 22.053], [5.678, 9.57, 22.053], [10.685, 11.6, 22.053], [8.235, 11.784, 22.053]]}, "structure_relaxed_by_DFT": {"cell_angstrom": [[4.793, -2.767, 0.0], [7.989, 13.837, 0.0], [0.0, 0.0, 27.553]], "elements": ["S", "S", "S", "S", "S", "S", "S", "S", "S", "S", "Ti", "Ti", "Ti", "Ti", "Ti", "Ti", "Ti", "Ti", "Ti", "Ti", "C", "C", "C", "C", "C", "C", "C", "C", "C", "C", "Ti", "Ti", "Ti", "Ti", "Ti", "Ti", "Ti", "Ti", "Ti", "Ti", "S", "S", "S", "S", "S", "S", "S", "S", "S", "S", "Ti", "Ti", "Ti", "Ti", "Ti", "Ti", "Ti", "Ti", "Ti", "Ti", "C", "C", "C", "C", "C", "C", "C", "C", "C", "C", "Ti", "Ti", "Ti", "Ti", "Ti", "Ti", "Ti", "Ti", "Ti", "Ti", "Ni", "Ni", "Ni", "Ni", "Ni", "Ni", "Ni", "Ni", "Ni", "Ni", "Ni", "Ni", "Ni", "Ni", "Ni", "Ni", "Ni", "Ni", "Ni", "Ni", "Ni", "Ni", "Ni", "Ni", "Ni", "Ni", "Ni", "Ni", "Ni", "Ni", "Ni", "Ni", "Ni", "Ni", "Ni", "Ni", "Ni", "Ni", "Ni", "Ni", "Ni", "Ni", "Ni", "Ni", "Ni", "Ni", "Ni", "Ni", "Ni", "Ni", "Ni", "Ni", "Ni", "Ni", "Ni", "Ni", "Ni", "Ni", "Ni", "Ni"], "positions_angstrom": [[9.584, 7.382, 14.888], [7.979, 10.218, 14.937], [7.988, 4.607, 15.168], [6.431, 7.358, 14.929], [6.383, 1.822, 14.897], [4.754, 4.584, 14.944], [4.782, -0.914, 14.9], [3.182, 1.852, 14.947], [11.17, 10.194, 14.871], [9.577, 12.911, 14.816], [7.994, 6.468, 13.329], [6.395, 9.227, 13.334], [6.375, 3.69, 13.359], [4.799, 6.455, 13.363], [4.782, 0.927, 13.328], [3.188, 3.704, 13.329], [11.185, 11.996, 13.293], [1.593, 0.921, 13.321], [9.581, 9.229, 13.321], [7.975, 12.003, 13.292], [11.172, 8.297, 12.159], [9.58, 11.07, 12.144], [9.585, 5.526, 12.193], [7.986, 8.294, 12.169], [7.984, 2.781, 12.189], [6.383, 5.535, 12.204], [6.386, 0.012, 12.162], [4.797, 2.779, 12.177], [12.785, 11.076, 12.136], [3.193, 0.01, 12.146], [9.583, 7.369, 11.068], [7.981, 10.137, 11.061], [7.982, 4.615, 11.092], [6.384, 7.375, 11.077], [6.392, 1.857, 11.074], [4.79, 4.623, 11.082], [4.796, -0.912, 11.058], [3.2, 1.861, 11.07], [11.177, 10.145, 11.051], [1.597, -0.92, 11.049], [7.989, 6.457, 9.363], [6.391, 9.224, 9.363], [6.391, 3.69, 9.363], [4.793, 6.457, 9.363], [4.793, 0.922, 9.363], [3.196, 3.69, 9.363], [3.196, -1.845, 9.363], [1.598, 0.922, 9.363], [9.586, 9.224, 9.363], [7.989, 11.992, 9.363], [9.586, 7.38, 7.686], [7.989, 10.147, 7.686], [7.989, 4.612, 7.686], [6.391, 7.38, 7.686], [6.391, 1.845, 7.686], [4.793, 4.612, 7.686], [4.793, -0.922, 7.686], [3.196, 1.845, 7.686], [11.184, 10.147, 7.686], [1.598, -0.922, 7.686], [11.184, 8.302, 6.503], [9.586, 11.07, 6.503], [9.586, 5.535, 6.503], [7.989, 8.302, 6.503], [7.989, 2.768, 6.503], [6.391, 5.535, 6.503], [6.391, 0.0, 6.503], [4.793, 2.768, 6.503], [4.793, -2.767, 6.503], [3.195, 0.0, 6.503], [7.988, 6.458, 5.5], [6.39, 9.225, 5.5], [6.39, 3.69, 5.5], [4.793, 6.458, 5.5], [4.793, 0.923, 5.5], [3.195, 3.69, 5.5], [3.195, -1.844, 5.5], [1.597, 0.923, 5.5], [9.586, 9.225, 5.5], [7.988, 11.992, 5.5], [4.102, 1.248, 16.86], [1.612, 1.455, 16.622], [3.936, -1.14, 16.887], [4.144, 3.64, 16.845], [6.515, 1.08, 16.918], [6.78, 5.91, 16.776], [4.327, 6.048, 16.684], [6.606, 3.472, 16.625], [6.87, 8.294, 16.872], [9.214, 5.712, 16.812], [9.439, 10.44, 16.735], [6.975, 10.667, 16.885], [9.334, 8.075, 16.912], [9.513, 12.877, 16.915], [11.889, 10.294, 16.903], [5.249, -0.025, 18.586], [2.796, 0.166, 18.589], [0.369, 0.355, 18.578], [5.366, 2.4, 18.576], [2.891, 2.552, 18.569], [7.909, 4.573, 18.531], [5.463, 4.774, 18.529], [3.022, 4.978, 18.57], [8.026, 6.97, 18.603], [5.577, 7.147, 18.555], [10.598, 9.184, 18.597], [8.155, 9.37, 18.585], [5.687, 9.54, 18.601], [10.675, 11.58, 18.589], [8.253, 11.77, 18.602], [4.085, 1.263, 20.341], [1.635, 1.447, 20.341], [3.978, -1.136, 20.341], [4.191, 3.661, 20.341], [6.534, 1.078, 20.341], [6.748, 5.875, 20.341], [4.298, 6.06, 20.341], [6.641, 3.477, 20.341], [6.854, 8.273, 20.341], [9.197, 5.691, 20.341], [9.41, 10.487, 20.341], [6.961, 10.672, 20.341], [9.304, 8.089, 20.341], [9.517, 12.886, 20.341], [11.86, 10.303, 20.341], [5.256, -0.029, 22.074], [2.806, 0.156, 22.074], [0.357, 0.34, 22.074], [5.363, 2.37, 22.074], [2.913, 2.554, 22.074], [7.919, 4.584, 22.074], [5.469, 4.768, 22.074], [3.02, 4.953, 22.074], [8.026, 6.982, 22.074], [5.576, 7.166, 22.074], [10.582, 9.196, 22.074], [8.132, 9.38, 22.074], [5.682, 9.565, 22.074], [10.689, 11.594, 22.074], [8.239, 11.779, 22.074]]}, "notes_on_the_results": {"warnings": ["Some of the ceramic's atoms have moments in the joined cell, so its bare slab was relaxed with spin too, from those moments. That lowered it by 0.30 J/m², with moments that ended at up to 0.37 μB. The work to part allows for this, though only roughly, since the two cells' moments needn't be arranged alike. The ceramic's surface energy doesn't.", "The ceramic's top, from which the height is taken, is at its highest S, and 0.25 Å above the bare face's. Of the atoms in its outer 1 Å, 1 of 10 S has risen by 0.25 Å. The rest have kept their heights within 0.1 Å."]}, "run_times": ["search of a film's placings with PET-MAD (140 atoms): 84 s on 16 vCPUs (AMD EPYC).", "r²SCAN+rVV10 relaxation of a slab (140 atoms): 802 s on 60 vCPUs (AMD EPYC).", "r²SCAN+rVV10 relaxation of a slab, 5 runs (60 to 80 atoms): 108 to 1,322 s each on 16 vCPUs (Intel Xeon)."]}